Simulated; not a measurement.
{"formula": "NiPt3", "space_group": "Pnma", "property": "electric field gradients and quadrupole couplings", "method": {"name": "r²SCAN", "program": "our DFT code", "known_error": "These runs use our DFT code's usual PAW data, as the ground state did."}, "notes": ["The gradients are for atoms at rest. Vzz is the tensor's principal value of largest size. A coupling is the size of eQVzz/h, for the isotope's tabulated quadrupole moment Q (Stone, IAEA, INDC(NDS)-0833, 2021). A site's number counts its element's sites in the structure's order.", "Spin–orbit coupling is left out, which can move the gradients at and beside Pt. In our tests it moved some heavy elements' by next to nothing, and Bi's in Bi₂Se₃ by over half.", "The gradients are those of the magnetic state, whose order, uneven filling of the orbitals or slight distortion can give a site a gradient or an asymmetry that the structure's symmetry forbids. Where it makes a site's atoms differ, the largest is given. An NQR line leaves out the hyperfine field of that order, which would split it.", "The remaining notes are on the crystal's structure and ground state.", "r²SCAN can give a metal moments that are too large, or that the real one lacks, and can choose the wrong order."], "caution": "Some of these results are doubtful; see the notes after them.", "values": {"sites": {"Ni": {"Vzz_1e21_V_per_m2": -0.66, "asymmetry": 0.74, "isotope": "61Ni", "quadrupole_coupling_size_MHz": 2.6, "highest_NQR_line_MHz": 1.41}, "Pt1": {"Vzz_1e21_V_per_m2": 2.22, "asymmetry": 0.03, "Vzz_axis": "at 46° to its shortest bond (to Ni)"}, "Pt2": {"Vzz_1e21_V_per_m2": -1.46, "asymmetry": 0.77, "Vzz_axis": "at 33° to its shortest bond (to Pt)"}}}, "structure": {"cell": {"a": 4.74, "b": 8.988, "c": 5.428}, "sites": [["Ni", "4c", 0.0926, 0.25, 0.1147], ["Pt", "4c", 0.082, 0.25, 0.6097], ["Pt", "8d", 0.2461, 0.5029, 0.8714]], "relaxed_in": "r²SCAN", "starting_structure": "a calculated one from the Alexandria database"}, "ground_state": {"method": "r²SCAN", "program": "our DFT code", "energy_above_hull_meV_per_atom": 56, "magnetic_order": "ferromagnetic"}, "notes_on_the_results": {"notes": ["At Pt2, a coarser mesh of k-points changes the gradient by 12%.", "By Löwdin's projections in our DFT code, Pt1's d orbitals hold 9.02 electrons, and dxy + dx²−y² − (dxz + dyz)/2 − dz² is −0.04, with z along the axis of Vzz; Pt2's d orbitals hold 8.97 electrons, and dxy + dx²−y² − (dxz + dyz)/2 − dz² is 0.00, with z along the axis of Vzz. These counts move charge from anions to cations, so they compare only between sites with like neighbours, and to about 0.03 electron. A positive imbalance makes Vzz more positive, but uneven p orbitals, which aren't counted, often outweigh it.", "The gradient at Pt1 and Pt2 is what is left of large parts that cancel.", "The gradient at Ni is less sure than the known error says. In our repeats of gradients over 0.3 × 10²¹ V/m² that passed our other checks, our DFT code's and VASP's sizes differed by over a quarter at 17 of 48 sites of Ni, against 4% of the sites of most other elements.", "At Ni, a coarser mesh of k-points may change the gradient by up to a quarter, or by 0.04 × 10²¹ V/m² where it is small.", "We haven't compared a gradient at Pt1 and Pt2 with measurement, so the known error doesn't cover it.", "The remaining notes are on the crystal's structure and ground state.", "Another structure of this formula, one built by analogy with a form of CoPt₃, in space group R-3m, lies 53 meV per atom below the crystal."]}, "run_times": {"this_property": ["Our DFT code, r²SCAN single point with electric field gradients (16 atoms, 800 k-points, spin-polarised): 4.8 min on 16 vCPUs (Intel Xeon).", "Our DFT code, r²SCAN single point with electric field gradients on a coarser k-mesh as a check (16 atoms, 392 k-points, spin-polarised): 2.5 min on 16 vCPUs (Intel Xeon).", "Our DFT code, r²SCAN single point (16 atoms, 392 k-points, spin-polarised): 76 s on 16 vCPUs (AMD EPYC).", "Together these used 2.3 vCPU-hours."]}}